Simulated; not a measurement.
{"formula": "Zn2OsCl8", "space_group": "P-1", "property": "refractive index and optical absorption", "method": {"name": "r²SCAN+rVV10 by independent particles, moved to HSE06's gap, without excitons, local fields, phonons or spin–orbit coupling", "program": "dft", "known_error": "We have no test on magnets, and in our tests on 54 other crystals with direct gaps over 1.2 eV, it missed the refractive index measured below the gap by 3% on average."}, "notes": ["Spin–orbit coupling, which is left out, may change the gap and this spectrum.", "The onsets share the error of HSE06's gap. In our one test on a magnet of a 4d or 5d metal HSE06's gap was about 2 eV wider than the measured one, and in 44 magnetic insulators of 3d metals it missed by 0.7 eV on average.", "The remaining notes are on the crystal's structure and ground state.", "Without a U, the gap in r²SCAN+rVV10 of a compound with moments on an open d shell can be several times too narrow.", "With spin–orbit coupling a gap in r²SCAN+rVV10 is usually too narrow, so it needn't be nearer the real one than the gap without.", "The magnetic orders were compared without spin–orbit coupling, which is strong on Os, and can change which is lowest.", "r²SCAN+rVV10 can choose the wrong magnetic order, or give one to a crystal that really has none."], "caution": "Some of these results are doubtful; see the notes after them.", "values": {"refractive_index_at_long_wavelengths": 2.12, "electronic_permittivity": 4.53, "refractive_index_at_589_nm": 1.69, "refractive_index_at_589_nm_by_polarisation": {"at 4° from a": 0.77, "at 11° from b": 2.08, "at 37° from c": 2.21}, "birefringence_at_long_wavelengths": 0.36, "birefringence_at_589_nm": 1.443, "abbe_number": null, "onset_of_direct_absorption_at_1_per_μm_eV": 1.72, "onset_above_band_gap_eV": 0.02, "onset_of_direct_absorption_at_10_per_μm_eV": 1.74, "direct_absorption_at_589_nm_per_μm": 0.31, "efficiency_of_an_ideal_solar_cell_0.5_μm_thick_by_direct_absorption_percent": 22.7}, "structure": {"cell": {"a": 6.073, "b": 6.69, "c": 6.876, "alpha": 64.33, "beta": 89.47, "gamma": 89.9}, "sites": [["Zn", "2i", 0.4752, 0.7203, 0.2898], ["Os", "1a", 0, 0, 0], ["Cl", "2i", 0.1637, 0.6507, 0.1176], ["Cl", "2i", 0.1707, 0.1102, 0.6676], ["Cl", "2i", 0.3145, 0.1029, 0.1298], ["Cl", "2i", 0.3547, 0.6165, 0.6404]], "relaxed_in": "r²SCAN+rVV10", "starting_structure": "a calculated one from the Alexandria database"}, "ground_state": {"method": "r²SCAN+rVV10", "program": "dft", "energy_above_hull_meV_per_atom": 20, "magnetic_order": "antiferromagnetic"}, "notes_on_the_results": {"notes": ["Every transition is moved up by 1.13 eV, which makes the least direct gap 1.72 eV, as in HSE06. The band gap in HSE06 is 1.70 eV, and without phonons nothing is absorbed between the two.", "The transition across r²SCAN+rVV10's least direct gap is weak: its Kane energy 2|p|²/m is 0.16 eV, as a mean over polarisations. No transition at that point up to 3.0 eV higher has a mean Kane energy of 1 eV. But absorption is strong just above that gap, so the transition across the least direct gap doesn't describe the edge.", "Some polarisation reaches 1 per μm at 1.72 eV, and each has done so by 2.30 eV. But they don't all reach it at once until 2.63 eV.", "Up to 9 eV, the mean ε₂, smoothed by 0.1 eV, has 6 peaks, of which the lowest in energy and the most prominent are 4.1 at 1.8 eV, 2.7 at 3.4 eV, 3.3 at 6.3 eV and 3.9 at 8.1 eV.", "Light of 589 nm lies above the direct gap, so the index there is the real part of a complex one, which we haven't tested and which can change fast with the wavelength. The mean index rises by 0.0949 from 656 to 486 nm, for an Abbe number of 7.4, which doesn't count, since the crystal absorbs at or near those wavelengths.", "The mean indices, the absorption, its onsets and the efficiency are from n and k averaged over the three principal polarisations, whose permittivities are the eigenvalues of the complex tensor. The electronic permittivity is the mean of those eigenvalues in the static limit, and so needn't be the mean index squared. At 589 nm the three polarisations have indices of 0.77, 2.08 and 2.21, and coefficients 4πk/λ of 0.59, 0.24 and 0.11 per μm. The onsets that are given for single polarisations are for linear ones, which needn't be these. Where the polarisations differ much, a real film or powder can be far from their mean, depending on its grains' size and orientation.", "Sunlight (AM1.5G) offers 22.4 mA/cm² above the band gap of 1.70 eV, of which a film 500 nm thick on a mirror, with no reflection at its front, absorbs 17.6. With only the radiative loss of a perfect absorber with that gap, a film's efficiency would be 22.7%. That is as uncertain as the absorption near the edge.", "The shift exceeds the gap that it corrects, so the strength of the absorption near the edge is uncertain. Where that absorption is strong, the index is uncertain too, even at long wavelengths. In a magnet one shift for all transitions is crude, and those within an ion's own shell, which colour many such crystals, are missing. Local fields would lower the index and the absorption most for light polarised perpendicular to its layers. In our tests on four layered semiconductors, that index less the one within the layers was 0.2 to 0.6 too high, so a large birefringence may be half the real one, and a small one many times too small or of the wrong sign. If p, d or f levels of Os form a band edge, spin–orbit coupling mixes them, which can brighten a weak or forbidden transition, though not one that parity forbids, and can shrink the spread between polarisations.", "The remaining notes are on the crystal's structure and ground state.", "The crystal's relaxation began in space group C2/m with 11 atoms in the primitive cell, and didn't keep that symmetry.", "By the formula's charges, its Os has four 5d electrons, and in an octahedron spin–orbit coupling usually leaves such an ion with no moment (J = 0). So the real crystal may well have no moments on Os, and no order of them. In our tests K₂OsBr₆ and Ba₂YIrO₆ kept their moments even with the coupling, though both are really non-magnetic (Warzanowski et al., doi:10.1103/PhysRevB.108.125120, 2023; and Hammerath et al., arXiv:1707.06027, 2017)."]}, "run_times": {"this_property": ["HSE06 single point with band energies (22 atoms, 18 k-points, bands at 9 k-points, spin-polarised): 65 s on 32 vCPUs (Intel Xeon).", "PBEsol+U single point (22 atoms, 9 k-points, spin-polarised): 4.2 min on 4 vCPUs (Intel Xeon).", "PBEsol+U single point (22 atoms, 9 k-points, spin-polarised): 5 s on 16 vCPUs (Intel Xeon).", "PBEsol+U search for the lowest filling of the orbitals (22 atoms, 9 k-points, spin-polarised, light settings): 2.0 min on 4 vCPUs (Intel Xeon).", "HSE06 single point with band energies (22 atoms, 18 k-points, bands at 9 k-points, spin-polarised): 11 min on 32 vCPUs (Intel Xeon).", "r²SCAN+rVV10 single point with independent-particle optics (22 atoms, 90 k-points, 104 empty bands, k·p interpolation between the k-points, spin-polarised): 32 min on 16 vCPUs (Intel Xeon).", "r²SCAN+rVV10 single point with independent-particle optics (22 atoms, 90 k-points, 1 k-point for the optics, 42 empty bands, spin-polarised): 4.7 min on 4 vCPUs (Intel Xeon).", "Together these used 16 vCPU-hours."]}}